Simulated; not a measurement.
{"material": "anatase TiO₂ with 1 Y for Ti and 1 Cl for O in 16 formula units, in the lowest arrangement found, stress-free", "wanted": "its permittivity, soft modes and gap, as a capacitor's dielectric", "series": ["anatase TiO₂ with 1 M for Ti and 1 Cl for O in 16 formula units, in the lowest arrangement found, stress-free: M changes", "anatase TiO₂ with 1 Y for Ti in 16 formula units, made neutral, in the lowest arrangement found, stress-free: what makes it neutral changes", "anatase TiO₂ with n times 1 Y for Ti and 1 Cl for O, in the lowest arrangement found, stress-free: the share changes"], "method": "Plane-wave PAW DFT in VASP 6.6.1 (a patched build, r10), at 0 K and without spin, in a neutral periodic cell, Ti₁₅YO₃₁Cl. It has a cutoff of 600 eV, mostly the GW potentials, a correction for Pulay stress, and 4 k-points, moved a quarter of a step off Γ. The learned potential PET-MAD relaxed all 9 distinct arrangements of the added and missing atoms. It then searched for distortions from 196 shaken starts, and PBEsol relaxed its lowest 6 minima and went on from the lowest. The arrangements had two searches, of which the second and longer favoured symmetric ones, and replaced the first only if PBEsol put it 3 meV per formula unit lower. Each functional relaxed the atoms and the lattice itself, and went on downhill wherever a vibration at Γ was unstable, alone or with a strain, whose stiffness was taken from the learned potential. So only distortions with this cell's period were tried. Force constants are by central differences: along all 141 directions in PBEsol, and along the soft and polar ones (20 in r²SCAN+rVV10 and 30 in the LDA) in the others, with PBEsol's between the rest. Optical permittivities and Born charges are by perturbation theory, which VASP doesn't have for meta-GGAs. So each permittivity that is labelled r²SCAN+rVV10 has that functional's structure and forces, but PBEsol's optical part and Born charges on that structure. For fields of 1 MV/cm, the atoms are relaxed at fixed strain under the field's forces on their zero-field Born charges, with the symmetry that the field leaves. Gaps are on a finer mesh through Γ. A hybrid's is for the r²SCAN+rVV10 structure, as PBEsol's gap there plus the hybrid's change from it on a coarse mesh. The dielectric-dependent hybrid is PBE0 with its share of exact exchange set to 1 over PBEsol's mean optical permittivity there.", "definitions": "Permittivities are relative and at fixed strain, for one domain with classical ions at 0 K, and have no part from moving walls, hopping defects or carriers. a, b and c are the conventional axes of the ideal anatase structure, as this cell deforms them. Where it shears them, values along a, b and c are along the three perpendicular directions that lie nearest to them. A mean is a third of the trace. A numerical range is for every force constant being 0.1 eV/Å² stiffer or softer, and a permittivity is given as over a value where a direction that carries a dipole is too flat to resolve. The permittivity between two fields is the change in electric displacement over the change in field, each applied to the relaxed cell. An axis's soft mode is the lowest transverse vibration that gives at least a tenth of the ions' permittivity along it, or else the one that gives most. Where several give about a tenth, a slight change in the forces can change which that is. A negative frequency is an imaginary one. A polar distortion is one that allows a polarisation which the ions on their ideal sites wouldn't, and may be only a dopant's off-centring. Shifts are from the nearest ideal sites, less the anions' mean shift. Their polarisation has no part from the electrons, and includes that of the atoms that move around a dopant or vacancy, which isn't ferroelectricity. Space groups hold within 0.012 Å, and coordinations are Hoppe's effective ones. A cell's framework is the bonds of the cations on Ti's sites, up to 1.3 times each one's mean length. The cell counts as its phase while it keeps most of the ideal framework's bonds, gains few others, and keeps roughly its shape, so it may be tilted, distorted, or rebuilt around a dopant.", "known_errors": ["Against measurements, where the first method is judged by marks that were set beforehand. In these checks alone, a cell with any polar distortion counts as having a 1/ε of 0, since none of the measured crystals is ferroelectric.", "1/ε of rutile, anatase, SnO₂ and GeO₂ at room temperature, in r²SCAN+rVV10, PBEsol and the LDA: 7 values are off by a mean 27%, 31% and 21%, or with signs −23%, −31% and −19% (mark 20%). That misses.", "1/ε of rutile, titanates and BaZrO₃ under 50 K, in r²SCAN+rVV10, PBEsol and the LDA: 6 values are off by a mean 32%, 49% and 31%, or with signs −27%, −49% and −2.7% (mark 20%). That misses.", "1/ε between undoped oxides or their axes, in r²SCAN+rVV10, PBEsol and the LDA: 20 changes are off by 23%, 24% and 26% of their mean size (mark 50%); the sign is right in 20, 20 and 20 of 20 (mark 80%). That passes. Scored again afterwards, with each polar cell's own permittivity: 20 changes are off by 24%, 26% and 26% of their mean size; the sign is right in 20, 19 and 20 of 20.", "1/ε with doping or alloying, in rutile, perovskites and MgO, where Al in rutile has only a sign, in r²SCAN+rVV10, PBEsol and the LDA: 7 changes are off by 132%, 122% and 136% of their mean size (mark 50%); the sign is right in 8, 5 and 7 of 10 (mark 80%). That misses. Scored again afterwards, with each polar cell's own permittivity: 7 changes are off by 62%, 72% and 63% of their mean size; the sign is right in 8, 6 and 7 of 10.", "SrTiO₃'s permittivity between ±1 MV/cm at room temperature, from a fit that is probably extrapolated, and which of two directions in rutile a field lowers more, in r²SCAN+rVV10, PBEsol and the LDA: 1 value is off by 39%, 54% and 17%, or with signs 39%, 54% and 17% (mark 30%); the sign is right in 1, 1 and 1 of 1 (mark 100%). That misses.", "Undoped oxides' soft modes at room temperature, in r²SCAN+rVV10, PBEsol and the LDA: 11 values are off by a mean 17%, 27% and 15%, or with signs −14%, −27% and −9% (mark 15%). That misses.", "Undoped oxides' lattice constants at room temperature, in r²SCAN+rVV10, PBEsol and the LDA: 12 values are off by a mean 0.2%, 0.3% and 1.2%, or with signs −0.2%, −0.3% and −1.2% (mark 0.5%). That passes.", "Undoped oxides' optical permittivity, which for the first method is PBEsol's on its structure, in r²SCAN+rVV10, PBEsol and the LDA: 7 values are off by a mean 15%, 16% and 15%, or with signs 15%, 16% and 15% (mark 10%). That misses.", "Undoped oxides' gaps, mostly optical ones, in HSE06, the dielectric-dependent hybrid, r²SCAN+rVV10, PBEsol and the LDA: 18 values are off by a mean 8%, 6%, 29%, 42% and 40%, or with signs −2.6%, 3.0%, −29%, −42% and −40% (mark 10%); 11 changes are off by 38%, 20%, 38%, 48% and 43% of their mean size (mark 50%); the sign is right in 10, 11, 10, 9 and 10 of 11 (mark 80%). That passes.", "A ferroelectric cell's permittivity is that of one frozen domain. So a dopant or strain that makes it more polar can lower it here, and yet raise it at room temperature, by bringing the Curie point nearer. No such permittivity has a check against measurements.", "A finer k-mesh moved a soft mode's force constant by up to 0.1 eV/Å² in rutile, anatase and SrTiO₃, which is about 3% of a permittivity of 100, and 30% of one of 1,000. Equivalent axes can differ by as much. Four cases were repeated whole on finer meshes, which moved their gaps by under 1%.", "In the first 63 repeats in Quantum ESPRESSO, with other potentials, PBEsol's 1/ε differed by a median 3%. Soft crystals differed more: KTaO₃'s permittivity was about 330 here and 2,500 there, and BaO's 109 and 75.", "A doped cell is one arrangement, and not an average over them. So the arrangement, and the cell's shape, can decide the sign of a change, and of a trend with the share.", "The learned potential slightly favours polar forms. Of the first 135 cells that were searched again from another seed, two ended lower, by 1 and 4 meV per formula unit. "], "doubts": ["Some of these results are doubtful; see the notes after them."], "static_permittivity_along_a_b_c": {"r²SCAN+rVV10": [78.2, 44.7, 27.4], "PBEsol": [91.8, 47.3, 28.9], "LDA": ["over 69", 45.4, 26.6]}, "mean_static_permittivity": {"r²SCAN+rVV10": 50.1, "PBEsol": 56.0, "LDA": "over 47"}, "optical_permittivity_along_a_b_c": {"PBEsol on the r²SCAN+rVV10 structure": [6.42, 6.46, 6.05], "PBEsol": [6.41, 6.43, 6.05], "LDA": [6.5, 6.56, 6.09]}, "along a (the most polarisable axis in PBEsol)": {"static_permittivity's_numerical_range": {"r²SCAN+rVV10": [73.0, 88.2], "PBEsol": [83.8, 110], "LDA": [68.8, "no upper bound"]}, "permittivity_between_fields_of_±1_MV_per_cm": {"r²SCAN+rVV10": 70.7, "PBEsol": 79.1, "LDA": 65.8}, "polarisation_gained_in_each_field_uC_per_cm2": {"r²SCAN+rVV10": [6.17, 6.17], "PBEsol": [6.91, 6.91], "LDA": [5.73, 5.73]}, "energy_stored_in_each_field_J_per_cm3": {"r²SCAN+rVV10": [2.94, 2.94], "PBEsol": [3.21, 3.21], "LDA": [2.44, 2.44]}}, "soft_mode_along_a_b_c_per_cm": {"r²SCAN+rVV10": [55, 268, 326], "PBEsol": [51, 258, 258], "LDA": [-20, 261, 329]}, "its_share_of_the_ions'_permittivity": {"r²SCAN+rVV10": [0.24, 0.24, 0.14], "PBEsol": [0.29, 0.23, 0.12], "LDA": [0.46, 0.27, 0.13]}, "the_cell's_lowest_and_highest_optical_vibration_per_cm": {"PBEsol": [51, 846]}, "gap_eV": {"r²SCAN+rVV10": 2.6, "PBEsol": 2.2, "LDA": 2.17, "HSE06": 3.75, "dielectric-dependent hybrid": 3.65}, "dielectric-dependent_hybrid's_share_of_exact_exchange": 0.159, "space_group": {"r²SCAN+rVV10": "Pm, with a polar distortion", "PBEsol": "Pm, with a polar distortion", "LDA": "Pm, with a polar distortion"}, "a_b_c_A": {"r²SCAN+rVV10": [3.835, 3.803, 9.727], "PBEsol": [3.829, 3.802, 9.733], "LDA": [3.797, 3.769, 9.648]}, "angles_deg": {"r²SCAN+rVV10": [90.6, 90.0, 90.0], "PBEsol": [90.6, 90.0, 90.0], "LDA": [90.5, 90.0, 90.0]}, "volume_per_formula_unit_A3": {"r²SCAN+rVV10": 35.46, "PBEsol": 35.42, "LDA": 34.52}, "mean_polar_shift_of_Ti_along_a_b_c_A": {"r²SCAN+rVV10": [0.0, -0.035, 0.003], "PBEsol": [0.0, -0.034, 0.002], "LDA": [0.0, -0.034, 0.004]}, "polarisation_of_the_ions'_shifts_by_formal_charges_uC_per_cm2": {"r²SCAN+rVV10": 3.8, "PBEsol": 3.6, "LDA": 3.6}, "what_explains_them_in_r²SCAN+rVV10": {"by_element": {"Ti": {"mean_bond_A": 1.944, "shortest_bond_A": 1.809, "coordination": 5.6, "largest_shift_A": 0.26, "mean_PBEsol_born_charge_along_a_b_c_e": [6.09, 6.15, 5.59]}, "Y": {"mean_bond_A": 2.187, "shortest_bond_A": 2.116, "coordination": 5.9, "largest_shift_A": 0.05, "mean_PBEsol_born_charge_along_a_b_c_e": [3.94, 4.63, 4.23]}, "O": {"largest_shift_A": 0.37, "mean_PBEsol_born_charge_along_a_b_c_e": [-3.01, -3.11, -2.81]}, "Cl": {"largest_shift_A": 0.98, "mean_PBEsol_born_charge_along_a_b_c_e": [-2.07, -0.43, -0.89]}}, "framework's_bonds": {"ideal": 96, "lost": 1, "new": 0}, "valence_edge": {"over_the_mean_potential_at_the_oxygen_cores_eV": 122.32, "elements'_shares": {"O": 0.92}}, "conduction_edge": {"over_the_mean_potential_at_the_oxygen_cores_eV": 124.92, "elements'_shares": {"Ti": 0.97}}}, "changes": {"from": "anatase TiO₂, stress-free", "1000 over the mean static permittivity": {"r²SCAN+rVV10": -1.0, "PBEsol": -1.4, "LDA": -5.8, "methods_agree_on_the_sign": "yes", "note": "In the LDA this change is only an estimate, since a direction in this cell is too flat to resolve. With a force constant of 0.02 eV/Å² there, 1000 over that cell's permittivity is 16.6, but it could be from 0 to 21.5."}, "the permittivity between fields of ±1 MV/cm along the most polarisable axis": {"r²SCAN+rVV10": 13.4, "PBEsol": 16.5, "LDA": 12.7, "methods_agree_on_the_sign": "yes"}, "the gap, in eV": {"r²SCAN+rVV10": 0.05, "PBEsol": 0.06, "LDA": 0.06, "HSE06": 0.06, "dielectric-dependent hybrid": 0.15, "methods_agree_on_the_sign": "yes"}}, "r²SCAN+rVV10_structure": {"cell_A": [[7.67, 0.0, 0.0], [0.0, 7.605, -0.038], [0.0, -0.047, 9.727]], "fractional_positions": {"Ti": "0.9970 0.0034 0.9982; 0.2500 0.2446 0.4976; 0.9941 0.2421 0.2533; 0.2500 0.0018 0.7565; 0.0037 0.4920 0.9951; 0.2500 0.7479 0.5099; 0.9801 0.7337 0.2330; 0.2500 0.4924 0.7510; 0.5030 0.0034 0.9982; 0.7500 0.2510 0.5057; 0.5059 0.2421 0.2533; 0.7500 0.0150 0.7589; 0.4963 0.4920 0.9951; 0.5199 0.7337 0.2330; 0.7500 0.5089 0.7635", "Y": "0.7500 0.7469 0.5035", "O": "0.9528 0.0106 0.2025; 0.2500 0.2465 0.7111; 0.0005 0.2415 0.4562; 0.2500 0.9965 0.9588; 0.2500 0.9975 0.5496; 0.0110 0.2496 0.0426; 0.2500 0.2396 0.2952; 0.0020 0.0004 0.7975; 0.0162 0.4988 0.2032; 0.2500 0.7469 0.7059; 0.0268 0.7306 0.4330; 0.2500 0.5028 0.9565; 0.2500 0.4908 0.5482; 0.9939 0.7486 0.0369; 0.0028 0.4963 0.7968; 0.5472 0.0106 0.2025; 0.7500 0.2500 0.7275; 0.4995 0.2415 0.4562; 0.7500 0.0102 0.9599; 0.7500 0.0168 0.5584; 0.4890 0.2496 0.0426; 0.7500 0.2821 0.3010; 0.4980 0.0004 0.7975; 0.4838 0.4988 0.2032; 0.7500 0.7481 0.7333; 0.4732 0.7306 0.4330; 0.7500 0.4903 0.9657; 0.7500 0.4807 0.5653; 0.5061 0.7486 0.0369; 0.7500 0.7314 0.2737; 0.4972 0.4963 0.7968", "Cl": "0.2500 0.8661 0.2469"}}, "notes_on_the_results": {"doubts": ["In the LDA a vibration that carries a dipole is so soft that the static permittivity along a (the most polarisable axis in PBEsol) is uncertain by more than 20%.", "In r²SCAN+rVV10, PBEsol and the LDA the cell is polar, so its permittivity may be a frozen ferroelectric's, and far from that at room temperature.", "In the LDA a vibration is so flat that the space group, and the directions of any tilts or polarisation, aren't settled."]}, "run_times": ["a search with the learned potential PET-MAD (48 atoms): 293 s on 16 vCPUs (Intel Xeon).", "a search with the learned potential PET-MAD (48 atoms): 396 s on 32 vCPUs (AMD EPYC).", "PBEsol relaxation in VASP, 7 runs (48 atoms): 294 to 586 s each on 32 vCPUs (AMD EPYC, Intel Xeon).", "PBEsol forces on displaced atoms in VASP, 7 runs (48 atoms): 1,513 to 2,524 s each on 32 vCPUs (AMD EPYC, Intel Xeon).", "r²SCAN+rVV10 relaxation in VASP (48 atoms): 1,485 s on 32 vCPUs (AMD EPYC).", "PBEsol permittivity and Born charges by perturbation theory in VASP, 2 runs (48 atoms): 1,274 to 2,473 s each on 32 vCPUs (AMD EPYC).", "r²SCAN+rVV10 forces on displaced atoms in VASP, 4 runs (48 atoms): 974 to 1,956 s each on 32 vCPUs (AMD EPYC).", "r²SCAN+rVV10 relaxation under constant forces in VASP, 2 runs (48 atoms): 908 to 1,373 s each on 32 vCPUs (AMD EPYC).", "r²SCAN+rVV10 levels on a fine mesh in VASP (48 atoms): 1,573 s on 32 vCPUs (AMD EPYC).", "PBEsol relaxation under constant forces in VASP (48 atoms): 610 s on 32 vCPUs (AMD EPYC).", "PBEsol levels on a fine mesh in VASP, 2 runs (48 atoms): 795 to 1,568 s each on 32 vCPUs (AMD EPYC).", "LDA relaxation in VASP, 2 runs (48 atoms): 408 to 741 s each on 32 vCPUs (AMD EPYC).", "LDA forces on displaced atoms in VASP, 4 runs (48 atoms): 354 to 3,168 s each on 32 vCPUs (AMD EPYC, Intel Xeon).", "LDA permittivity and Born charges by perturbation theory in VASP (48 atoms): 2,508 s on 32 vCPUs (AMD EPYC).", "LDA relaxation under constant forces in VASP (48 atoms): 663 s on 32 vCPUs (AMD EPYC).", "LDA levels on a fine mesh in VASP (48 atoms): 971 s on 32 vCPUs (AMD EPYC).", "HSE06 single point in VASP (48 atoms): 1,531 s on 32 vCPUs (AMD EPYC).", "dielectric-dependent hybrid single point in VASP (48 atoms): 1,836 s on 32 vCPUs (AMD EPYC)."]}